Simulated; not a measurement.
{"formula": "KI2Br6", "space_group": "C2/c", "property": "orbital make-up of the electronic states", "method": {"name": "r²SCAN+rVV10, with Löwdin's projections of the states", "program": "our DFT code", "known_error": "In our tests on 61 crystals, our DFT code and VASP agreed within 0.05 eV on a centre and 1 point on a share nine times in ten, but another choice of orbitals often changes a share by 10 to 60% of itself, and typically moves a centre by 0.1 eV, or by 0.3 for an early metal's d and 0.7 for a metal's p."}, "notes": ["Our DFT code projects the states on free atoms' orbitals, made orthogonal by Löwdin's method, and our own script averages over energy, so counts and shares are approximate.", "A shell's centre is the mean energy of the middle 80% of its filled states, over all its element's atoms, and its marks are the means around their 10% and 90% points. Its count includes its share of the bonds, so a formally empty shell has one too.", "Energies are from the Fermi level, and states are counted down to −17 eV. A shell may have gaps between its marks, so its centre is a mean and needn't be a level. Weight in a distant band can pull a mark far out, and the centre too.", "Densities of states are of both spins, and are converged to about 5%, except beside narrow peaks and in dips. Those at the Fermi level are averaged over about 0.1 eV, so beside a steep edge they take in its tail.", "The empty d shell of K isn't projected on, though those of Ca, Sr and Ba are. So the other atoms' figures take in part of that weight, and can read up to about a fifth higher than they would beside one of those three.", "The rest of the states lies in shells that aren't named, such as most elements' outer s, or in no orbital, as between the atoms. Most metals' empty p shells aren't projected on, so their neighbours' counts and shares take in part of that weight.", "These states are calculated without spin–orbit coupling, which would split Br 4p and I 5p."], "caution": "The crystal's structure or ground state is in some doubt; see the notes after the results.", "structure": {"cell": {"a": 11.568, "b": 14.893, "c": 8.057, "beta": 107.62}, "sites": [["K", "4e", 0, 0.2077, 0.25], ["I", "8f", 0.1565, 0.5668, 0.1553], ["Br", "8f", -0.1136, 0.3899, 0.399], ["Br", "8f", 0.1059, -0.0226, 0.5996], ["Br", "8f", 0.3274, 0.2431, 0.3122]], "relaxed_in": "r²SCAN+rVV10", "starting_structure": "a calculated one from the Alexandria database"}, "values": {"filled_shells": {"K 3p": {"electrons_per_atom": 6.0, "centre_eV": -13.14, "lower_mark_eV": -13.2, "upper_mark_eV": -13.1}, "I 5p": {"electrons_per_atom": 4.5, "centre_eV": -3.08, "lower_mark_eV": -6.0, "upper_mark_eV": -0.6}, "Br 4p": {"electrons_per_atom": 5.3, "centre_eV": -2.19, "lower_mark_eV": -4.7, "upper_mark_eV": -0.9}}, "states_at_the_fermi_level_per_eV_per_atom": 0.27, "mean_states_per_eV_per_atom_in_ranges_from_the_fermi_level": {"−1.5 to 0 eV": 0.89, "−0.3 to 0 eV": 0.26, "0 to 0.3 eV": 0.27, "0 to 1.5 eV": 0.074}, "shares_at_the_fermi_level_percent": {"Br 4p": 51, "I 5p": 46, "the rest": 3}, "states_at_the_fermi_level_per_eV_per_atom_of_its_element": {"I 5p": 0.56, "Br 4p": 0.21}}, "ground_state": {"method": "r²SCAN+rVV10", "program": "our DFT code", "energy_above_hull_meV_per_atom": 70, "magnetic_order": "none"}, "notes_on_the_results": {"notes": ["Within 1.5 eV of the Fermi level the density of states, per eV and atom and averaged over about 0.1 eV, is highest (1.55) at −1.35 eV. Within 1.5 eV of the Fermi level it is lowest (0.000) at +1.15 eV.", "The remaining notes are on the crystal's structure and ground state.", "The crystal's relaxation moved far from the starting structure.", "In our runs, under 1% of the halogen-rich crystals that began from a measured structure were metals without moments. So the real crystal may distort, split its valences or take moments, and have a gap, though HSE06 seldom opened one in such a metal's own structure."]}, "run_times": {"this_property": ["Our DFT code, r²SCAN+rVV10 single point with density of states (18 atoms, 80 k-points, 576-point k-mesh for the density of states): 66 s on 16 vCPUs (AMD EPYC)."]}}